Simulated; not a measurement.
{"formula": "BiVO4", "space_group": "I4_1/amd", "property": "the elastic constants, and the bulk, shear and Young's moduli", "method": {"name": "small strains, starting from the crystal as relaxed in RPBE", "program": "our DFT code", "run_in": "RPBE", "as_run": ["Our DFT code strained the relaxed crystal, in RPBE."], "by_quantity": ["bulk modulus: RPBE, Hill's mean"], "in_general": "The cell is strained slightly along each independent direction, its atoms are relaxed, and the elastic constants are read from the stresses, in the ground state's own method and magnetic order. The moduli are Hill's means for a dense polycrystal at 0 K. They say how a perfect crystal gives at first, and nothing of when it yields or breaks. Our DFT code, VASP or ABINIT gives the forces and stresses, and our own scripts fit the constants to them. Outside our DFT code they also relax the atoms, and they correct VASP's stress for its cutoff."}, "notes": ["Our DFT code strained the relaxed crystal, in RPBE."], "caution": "Some of these results are doubtful; see the notes after them.", "structure": {"origin_choice": 2, "cell": {"a": 7.491, "c": 6.506}, "sites": [["Bi", "4a", 0, 0.75, 0.125], ["V", "4b", 0, 0.25, 0.375], ["O", "16h", 0, 0.0708, 0.2062]], "relaxed_in": "RPBE", "starting_structure": "a measured one from the Crystallography Open Database"}, "values": {"bulk_modulus_in_GPa": 95, "shear_modulus_in_GPa": 33, "Young's_modulus_in_GPa": 89}, "notes_on_the_results": {"notes": ["Elastic constants in GPa (atoms relaxed under strains of about 1%, x along a and y in the plane of a and b): C₁₁ = 142, C₁₂ = 39.0, C₁₃ = 75.3, C₃₃ = 244, C₄₄ = 33.4, C₆₆ = 12.2.", "A polycrystal, by Hill's mean: bulk modulus 95.0 GPa, shear modulus 33.1 GPa, Young's modulus 89.0 GPa, Poisson's ratio 0.34. The crystal is so anisotropic that the mean is only a rough guide, since Reuss's and Voigt's bounds put the shear modulus between 27.8 and 38.4 GPa."]}, "run_times": {"this_calculation": ["Our DFT code, RPBE relaxation in a fixed cell for the elastic constants, 2 runs (12 atoms, 5×5×5 k-mesh): 11 s (6 steps) and 12 s (7 steps) on 16 vCPUs (AMD EPYC).", "Our DFT code, RPBE relaxation in a fixed cell for the elastic constants, 3 runs (12 atoms, 5×5×5 k-mesh): from 6 s (1 step) to 18 s (4 steps) on 4 vCPUs, summing to 37 s.", "Together these used 8.6 vCPU-minutes."]}}